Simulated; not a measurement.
{"formula": "AgGe2SiP4", "space_group": "Fmm2", "property": "electric field gradients and quadrupole couplings", "method": {"name": "r²SCAN", "program": "dft", "known_error": "In our tests on 74 crystals, 83 quadrupole couplings of various elements lay typically 10% from the measured ones, and within 25% four times in five, though small ones can be far off."}, "notes": ["The gradients are for atoms at rest. Vzz is the tensor's principal value of largest size. A coupling is the size of eQVzz/h, for the isotope's tabulated quadrupole moment Q (Stone, IAEA, INDC(NDS)-0833, 2021). A site's number counts its element's sites in the structure's order."], "caution": "Some of these results are doubtful; see the notes after them.", "values": {"sites": {"Ag": {"Vzz_1e21_V_per_m2": 3.92, "asymmetry": 0.67}, "Ge": {"Vzz_1e21_V_per_m2": -1.4, "asymmetry": 0.96, "Vzz_axis": "along c", "isotope": "73Ge", "quadrupole_coupling_size_MHz": 6.62, "highest_NQR_line_MHz": 1.02}, "Si": {"Vzz_1e21_V_per_m2": 0.69, "asymmetry": 0.98}, "P1": {"Vzz_1e21_V_per_m2": -6.27, "asymmetry": 0.16}, "P2": {"Vzz_1e21_V_per_m2": -8.14, "asymmetry": 0.74}}}, "structure": {"cell": {"a": 7.684, "b": 8.31, "c": 10.187}, "sites": [["Ag", "4a", 0, 0, 0], ["Ge", "8b", 0.25, 0.25, 0.2489], ["Si", "4a", 0, 0, 0.5066], ["P", "8c", 0, 0.2334, 0.3888], ["P", "8d", 0.2368, 0, 0.636]], "relaxed_in": "r²SCAN", "starting_structure": "a calculated one from the Alexandria database"}, "ground_state": {"method": "r²SCAN", "program": "dft", "energy_above_hull_meV_per_atom": 72, "magnetic_order": "none"}, "notes_on_the_results": {"notes": ["By Löwdin's projections, Ge's p orbital along the axis of Vzz holds 0.82 electrons, and the two across it 0.78 each on average. These counts move charge from anions to cations, so they compare only between sites with like neighbours, and to about 0.03 electron. In our tests an imbalance of under 0.2 electron followed the gradient poorly.", "At Ag, Si, P1 and P2, a coarser mesh of k-points may change the gradient by up to a quarter, or by 0.04 × 10²¹ V/m² where it is small.", "Where the asymmetry is near 1, Vzz's sign and axis say little."]}, "run_times": {"this_property": ["r²SCAN single point with electric field gradients, 2 runs (8 atoms): 12 s (11×11×11 k-mesh) and 29 s (2,400 k-points) on 16 vCPUs (Intel Xeon).", "r²SCAN single point (8 atoms, 600 k-points): 37 s on 4 vCPUs (Intel Xeon).", "Together these used 13 vCPU-minutes."]}}